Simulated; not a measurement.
{"formula": "MgBe2Te3", "space_group": "Cc", "property": "Bader charges", "method": {"name": "r²SCAN+rVV10, with Bader's analysis of the density", "program": "our DFT code", "known_error": "In our tests on over 100 crystals, our DFT code's and VASP's mean charges of an element differed by 0.01 e in the median, and by about 0.3 e at most, in perchlorates, where our DFT code's match a calculation with all the electrons."}, "notes": ["A Bader charge is not an oxidation state: in a salt it's usually smaller, and in an alloy it also counts how the atoms share the space.", "Our own script averages the atoms' charges, and gives any maximum of the density on a bond between two like atoms of a non-metal or metalloid to those atoms.", "The values leave out spin–orbit coupling.", "The remaining notes are on the crystal's structure and ground state.", "The gap in r²SCAN+rVV10 is typically 20 to 30% too narrow, by our tests.", "With spin–orbit coupling a gap in r²SCAN+rVV10 is usually too narrow, so it needn't be nearer the real one than the gap without."], "structure": {"cell": {"a": 7.219, "b": 12.614, "c": 7.152, "beta": 108.58}, "sites": [["Mg", "4a", 0, 0.0862, 0], ["Be", "4a", 0.0011, 0.4165, 0.9937], ["Be", "4a", 0.497, 0.2427, 0.9929], ["Te", "4a", 0.3554, 0.3986, 0.0976], ["Te", "4a", 0.3602, 0.233, 0.6262], ["Te", "4a", 0.4034, 0.08, 0.1295]], "relaxed_in": "r²SCAN+rVV10", "starting_structure": "a calculated one from the Alexandria database"}, "values": {"mean_charges_e": {"Mg": 1.59, "Be": 1.55, "Te": -1.57}, "mean_basin_volumes_Å3": {"Mg": 7.3, "Be": 3.1, "Te": 46.9}}, "ground_state": {"method": "r²SCAN+rVV10", "program": "our DFT code", "energy_above_hull_meV_per_atom": 45, "magnetic_order": "none"}, "run_times": {"this_property": ["Our DFT code, r²SCAN+rVV10 single point with Bader charges (12 atoms, 135 k-points): 18 s on 16 vCPUs (AMD EPYC)."]}}